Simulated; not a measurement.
{"formula": "H2SO5", "space_group": "Pbca", "property": "spin–orbit splittings at the band edges", "method": {"name": "r²SCAN with spin–orbit coupling", "program": "dft", "known_error": "In our tests on 11 semiconductors with no atom heavier than tellurium, r²SCAN's split-off energies were typically 5% under the measured ones (in Carrier and Wei, arXiv:cond-mat/0403409), while its gaps are usually too narrow, and its spin splittings have had only one test against measurement (Sakano et al., arXiv:1205.3005)."}, "notes": ["The bands, and so the gap, were made self-consistent with spin–orbit coupling, with no atom moved.", "The crystal has an inversion, which with time reversal keeps every level twofold, so no band's spins are split.", "Coordinates of k are in the reciprocal axes of the conventional cell.", "The remaining notes are on the crystal's structure and ground state.", "In a crystal of molecules, the gap in r²SCAN+rVV10 was typically 35 to 45% narrower than by G₀W₀ in our tests."], "structure": {"cell": {"a": 6.231, "b": 13.862, "c": 7.542}, "sites": [["H", "8c", 0.1634, 0.0771, 0.0864], ["H", "8c", 0.2073, 0.2325, 0.1289], ["S", "8c", 0.2293, 0.1177, 0.5636], ["O", "8c", 0.0253, 0.1193, 0.4791], ["O", "8c", 0.1048, 0.14, 0.0452], ["O", "8c", 0.1148, 0.6335, 0.3936], ["O", "8c", 0.1974, 0.5362, 0.6629], ["O", "8c", 0.2291, 0.7058, 0.6805]], "relaxed_in": "r²SCAN+rVV10", "starting_structure": "a calculated one from the Materials Project"}, "values": {"r²SCAN_gap_without_the_coupling_eV": 5.51, "r²SCAN_gap_with_the_coupling_eV": 5.51, "valence_top_at": "Γ", "conduction_bottom_at": "zone-boundary point k = (0.5, 0, 0)", "valence_spin_splitting_meV": 0, "valence_spin_splitting_coefficient_α_eV_Å": 0, "conduction_spin_splitting_meV": 0, "conduction_spin_splitting_coefficient_α_eV_Å": 0}, "ground_state": {"method": "r²SCAN+rVV10", "program": "dft", "energy_above_hull_meV_per_atom": 141, "magnetic_order": "none"}, "notes_on_the_results": {"notes": ["Without the coupling, neither edge is a threefold level that lies clear of the other bands, so no split-off energy is given."]}, "run_times": {"this_property": ["r²SCAN single point, 2 runs (64 atoms): 13 s (18 k-points) and 24 s (64 k-points) on 16 vCPUs (Intel Xeon).", "r²SCAN single point with band energies, 3 runs (64 atoms, 18 k-points): from 23 s (bands at 36 k-points) to 30 s (bands at 19 k-points) on 16 vCPUs (Intel Xeon), summing to 76 s.", "r²SCAN+SOC single point with band energies (64 atoms, 18 k-points, with a search for the band edges over many further k-points): 52 s on 16 vCPUs (Intel Xeon).", "Together these used 44 vCPU-minutes."]}}